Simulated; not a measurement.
{"subject": "Diffusion of one Ni adatom on Ag(111) under 3% of biaxial compression", "series": ["Adatoms on Ag(111) under 3% of biaxial compression, in which the adatom changes", "Ni adatoms on Ag(111), under strain, in which the biaxial strain changes"], "substrate": "The cell has Ag₆₄ and one adatom, in 11.19 × 11.19 Å at 60°, and is 22.6 Å high. It was cut from the fcc crystal (a = 4.077 Å in r²SCAN+rVV10), with close-packed rows along x, and its lowest 32 atoms are held. The clean slab was relaxed in each semilocal method, also from one random shake, which found nothing lower by over 0.02 eV. No other reconstruction was tried, whatever the real face does.", "method": {"r²SCAN+rVV10": "Plane-wave PAW in the DFT code, with a cutoff of 510 eV (the middle of a smooth one), 3 × 3 k-points centred on Γ, Gaussian smearing of 0.15 eV extrapolated to zero, and a dipole correction. Spin is collinear, with a free moment. Each site and saddle is converged to 0.03 eV/Å on DFT's own forces, and each saddle's DFT curvature along its path is negative or nearly zero, unless a doubt says otherwise. Forces had an SCF tolerance of 1e-6 eV an atom, which is looser than the default. Each energy had the default, and the program's search for lower electronic states.", "PBEsol": "Converged in the same way at its own lattice constant (-0.6%), with a cutoff of 420 eV. Its points began at r²SCAN+rVV10's, and it had no search of its own for other sites or paths.", "RPBE": "Converged in the same way at its own lattice constant (+3.3%), with a cutoff of 420 eV. Its points began at r²SCAN+rVV10's, and it had no search of its own for other sites or paths.", "search": "The learned potential PET-OMat-S v1.0.0 and then PET-MAD-S v1.6.0, corrected to this case's 18 r²SCAN+rVV10 points, proposed the structures. From 6 unlike places it found 2 sites and traced 1 path between sites, and 4 exchanges with one surface atom, of which DFT followed the lowest if it came within about 0.6 eV of the hops. Every energy here is DFT's, but which sites a saddle joins, and the stability of each point in other directions, rest on that corrected potential. An exchange that DFT didn't follow can still end far below the adatom's lowest site.", "left_out": "The energies have no zero-point or thermal part, and no spin–orbit coupling. The cell is neutral, and the surface has no defects but those named."}, "known_errors": ["No measurement on a strained, capped, alloyed or partly covered metal was compared. Against 87 measured barriers on flat faces, mostly of metals, r²SCAN+rVV10's median error is 26% (0.08 eV), more often too high than too low, which misses our mark of 20%. Between cases that share an adatom or a substrate and differ by over 0.1 eV, it has the right order in 169 of 186 pairs, with a mean error of 47% of the mean difference. The measurements have errors too, and those of different laboratories sometimes differ severalfold. On the 67 that all three have, the median errors are 25% in r²SCAN+rVV10, 26% in PBEsol and 19% in RPBE.", "Against 26 measured adsorption energies of metal atoms, nearly all on metals, r²SCAN+rVV10's median error is 26% (0.53 eV; always guessing the measured median gives 15%), and it binds too strongly in 21. That misses our mark of 10%.", "A harder search from other starts, begun on another potential, was made for 24 random cases of this sort. It changed none of 31 barriers by over 0.03 eV, and 2 more had a value in only one of the searches. Rearranged structures are only met by chance, and it met one over 0.1 eV below the usual search's lowest in 1 of those cases. In one its lowest site was 1.6 eV (20%) higher.", "In 15 random cases on flat metals, two more layers with a finer k-mesh and more vacuum changed barriers by a mean of 0.01 eV (2% of their mean size) and at most 0.03 eV, and adsorption energies by a mean of 0.04 eV (1% or less of their mean size) and at most 0.14 eV. In 1 case the larger cell gave no barrier. In one more the two cells' lowest sites were unlike structures, 2.8 eV apart.", "In 11 random cases on flat metals, a wider cell changed barriers by a mean of 0.01 eV (3% of their mean size) and at most 0.07 eV, and adsorption energies by a mean of 0.04 eV (1% of their mean size) and at most 0.11 eV. In one more the two cells' lowest sites were unlike structures, 1.1 eV apart."], "meanings": "An adsorption energy is from the clean slab and the free atom, and is negative where the atom binds. A barrier for hopping is the highest saddle on the lowest route that was found from the adatom's lowest site to a copy of it, less that site's energy. A structure counts as rearranged, and not as a site, if an atom of the slab has left its place, or if the adatom lies over 2 Å below where it would touch the slab from above (by covalent radii).", "energies_eV": {"barrier for hopping, in the easiest direction": {"r²SCAN+rVV10": 0.054, "PBEsol": 0.054, "RPBE": 0.034}, "adsorption energy": {"r²SCAN+rVV10": -2.474, "PBEsol": -3.008, "RPBE": -1.984}}, "agreement_between_methods": ["The barrier for hopping spans 0.020 eV among these 3 methods, or 42% of their mean size.", "The adsorption energy spans 1.024 eV among these 3 methods, or 41% of their mean size.", "They agree on the sign of each energy that more than one of them gives."], "rates_per_second": {"about": "At 25, 100, 250 and 400 °C, for crossing one copy of that saddle from the site that its barrier counts from, by transition-state theory with no tunnelling or recrossing. Every method takes r²SCAN+rVV10's prefactors, which treat the adatom alone, on a held slab, as a quantum harmonic oscillator. The prefactors haven't been checked against measurements, and an error of 0.1 eV in a barrier changes a rate 49-fold at 25 °C and 5.6-fold at 400 °C.", "hopping, in the easiest direction": {"prefactor": "2.0e12, 2.0e12, 2.0e12, 2.0e12 (from vibrations of 2.7, 2.7 and 5.3 THz at the site, and 3.6 and 5.4 THz across the saddle)", "note": "The barrier is under 3 kT from 25 °C in r²SCAN+rVV10, PBEsol and RPBE. The motion is then no longer by separate hops, and the rate is only a scale.", "r²SCAN+rVV10": "2.4e11, 3.7e11, 5.9e11, 7.8e11", "PBEsol": "2.4e11, 3.7e11, 5.9e11, 7.8e11", "RPBE": "5.2e11, 6.8e11, 9.3e11, 1.1e12", "fastest_over_slowest": "2.2, 1.9, 1.6, 1.4"}}, "routes_in_r²SCAN+rVV10": {"barrier for hopping, in the easiest direction": "Routes of this height span the whole plane. On the corrected potential one of them has 2 moves, of 1.6 and 1.6 Å, and advances by (-2.8, 0.0) Å."}, "sites_and_saddles_in_r²SCAN+rVV10": {"lowest site": {"place": "an fcc hollow (above no atom of the second layer)", "nearest_neighbours_A": "2 Ag at 2.54, 1 Ag at 2.55", "height_over_the_clean_slab's_outermost_atom_A": 1.92, "most_displaced_atom_of_the_slab": "Ag, by 0.04 Å", "adatom's_Bader_charge_e": 0.14, "adatom's_Hirshfeld_moment_muB": 1.1, "cell's_moment_muB": 1.07, "change_in_the_work_function_eV": -0.3, "atoms_around_the_adatom_A": "Ni 0.00 0.00 0.00; Ag -1.41 -0.83 -1.94; Ag 0.02 1.64 -1.94; Ag 1.44 -0.83 -1.94; Ag -2.77 1.60 -1.89; Ag 0.02 -3.23 -1.89; Ag 2.81 1.61 -1.89"}, "saddle of the hop": {"energy_over_the_lowest_site_eV": 0.054, "place": "a bridge", "nearest_neighbours_A": "1 Ag at 2.48, 1 Ag at 2.49, 1 Ag at 2.93, 1 Ag at 2.94", "height_over_the_clean_slab's_outermost_atom_A": 1.89, "most_displaced_atom_of_the_slab": "Ag, by 0.17 Å", "adatom's_Bader_charge_e": 0.13, "adatom's_Hirshfeld_moment_muB": 1.11, "cell's_moment_muB": 1.07, "change_in_the_work_function_eV": -0.28, "adatom's_rough_share_of_the_motion_along_the_path": 0.97, "atoms_around_the_adatom_A": "Ni 0.00 0.00 0.00; Ag 0.73 1.27 -2.01; Ag -0.73 -1.27 -2.01; Ag -2.04 1.18 -1.74; Ag 2.05 -1.18 -1.74; Ag -3.51 -1.22 -1.89; Ag -0.70 3.65 -1.89; Ag 3.51 1.21 -1.89; Ag 0.71 -3.65 -1.90"}, "other site 1": {"energy_over_the_lowest_site_eV": 0.006, "place": "an hcp hollow (above an atom of the second layer)", "nearest_neighbours_A": "2 Ag at 2.54, 1 Ag at 2.55", "height_over_the_clean_slab's_outermost_atom_A": 1.92, "most_displaced_atom_of_the_slab": "Ag, by 0.03 Å", "adatom's_Bader_charge_e": 0.14, "adatom's_Hirshfeld_moment_muB": 1.1, "cell's_moment_muB": 1.06, "change_in_the_work_function_eV": -0.3, "atoms_around_the_adatom_A": "Ni 0.00 0.00 0.00; Ag 1.42 0.81 -1.95; Ag -1.43 0.81 -1.94; Ag -0.01 -1.65 -1.94; Ag -0.01 3.22 -1.89; Ag 2.79 -1.62 -1.89; Ag -2.80 -1.62 -1.89"}}, "clean_surface": {"work_function_eV": {"r²SCAN+rVV10": 4.52, "PBEsol": 4.64, "RPBE": 4.24}, "top_layer's_d_band_centre_from_the_Fermi_level_eV": {"r²SCAN+rVV10": {"Ag": -4.57}}}, "free_atom": {"moment_muB": {"r²SCAN+rVV10": 2.0, "PBEsol": 2.0, "RPBE": 2.0}}, "run_times": ["r²SCAN+rVV10 relaxation of a bulk metal in the DFT code (1 atoms): 8 s on 8 vCPUs (AMD EPYC).", "r²SCAN+rVV10 relaxation of a clean slab (64 atoms): 320 s on 16 vCPUs (AMD EPYC).", "search for sites and paths on the learned potential PET-OMat-S v1.0.0 (65 atoms): 208 s on 8 vCPUs (AMD EPYC).", "r²SCAN+rVV10 single points that steer the search in the DFT code, 8 runs (65 atoms): 22 to 42 s each on one H100.", "search for sites and paths on the learned potential PET-MAD-S v1.6.0, corrected to the DFT points so far, 3 runs (65 atoms): 98 to 320 s each on 8 vCPUs (AMD EPYC).", "r²SCAN+rVV10 points that settle a minimum, and its search for lower states, in the DFT code, 2 runs (65 atoms): 60 to 68 s each on one H100.", "r²SCAN+rVV10 points that settle a saddle, and its search for lower states, in the DFT code (65 atoms): 98 s on one H100.", "r²SCAN+rVV10 single point of a clean slab, with the search for lower states, in the DFT code (64 atoms): 27 s on one H100.", "r²SCAN+rVV10 states of a free atom in the DFT code (1 atoms): 150 s on 8 vCPUs (AMD EPYC).", "r²SCAN+rVV10 single points for the adatom's vibrations in the DFT code, 2 runs (65 atoms): 68 to 85 s each on one H100.", "PBEsol relaxation of a bulk metal in the DFT code (1 atoms): 8 s on 8 vCPUs (AMD EPYC).", "PBEsol relaxation of a clean slab, 2 runs (64 atoms): 29 to 242 s each on 16 vCPUs (AMD EPYC, Intel Xeon).", "PBEsol single point of a clean slab, with the search for lower states, in the DFT code (64 atoms): 573 s on 16 vCPUs (Intel Xeon).", "PBEsol states of a free atom in the DFT code (1 atoms): 58 s on 8 vCPUs (AMD EPYC).", "PBEsol points that settle a minimum, and its search for lower states, in the DFT code, 2 runs (65 atoms): 29 to 41 s each on one H100.", "PBEsol points that settle a saddle, and its search for lower states, in the DFT code (65 atoms): 35 s on one H100.", "RPBE relaxation of a bulk metal in the DFT code (1 atoms): 8 s on 8 vCPUs (AMD EPYC).", "RPBE relaxation of a clean slab, 2 runs (64 atoms): 37 to 377 s each on 16 vCPUs (AMD EPYC 9755, Intel Xeon).", "RPBE single point of a clean slab, with the search for lower states, in the DFT code (64 atoms): 329 s on 16 vCPUs (AMD EPYC).", "RPBE states of a free atom in the DFT code (1 atoms): 18 s on 8 vCPUs (AMD EPYC).", "RPBE points that settle a minimum, and its search for lower states, in the DFT code, 2 runs (65 atoms): 37 to 38 s each on one H100.", "RPBE points that settle a saddle, and its search for lower states, in the DFT code (65 atoms): 49 s on one H100."]}